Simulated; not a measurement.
{"formula": "WCrB2", "space_group": "Amm2", "property": "plasma frequency and Fermi velocity", "method": {"name": "r²SCAN", "program": "The DFT code and BoltzTraP2 26.3.1", "known_error": "In our tests on 28 metals, its plasma frequencies missed the measured ones by 13% in the median and were mostly too high, most of all in the magnets Fe and FeSn, at 1.7 and 2.6 times the measured."}, "notes": ["BoltzTraP2 interpolated the bands from 452 irreducible k-points. The sums over the Fermi surface are at 300 K, without spin–orbit coupling. The plasma frequency is Drude's, unscreened. All electrons are taken to have one mean free path λ, which isn't calculated. Correlations that make electrons heavier are left out.", "These are the figures of the magnetic order that is given, and can change much with that order.", "The remaining notes are on the crystal's structure and ground state.", "r²SCAN puts the magnetic metals Cr, Fe and Co too low in energy beside many of their compounds, so one that has been made can seem unstable, most of all where that element is among its competing phases.", "r²SCAN can give a metal moments that are too large, or that the real one lacks, and can choose the wrong order."], "values": {"plasma_frequency_eV": 3.57, "rms_fermi_velocity_1e5_m_per_s": 2.99, "resistivity_times_mean_free_path_1e-16_ohm_m2": 12.8, "lowest_plasma_frequency_eV": 3.28, "highest_plasma_frequency_eV": 3.8, "resistivity_times_mean_free_path_along_best_axis_1e-16_ohm_m2": 11.3, "resistivity_times_mean_free_path_along_worst_axis_1e-16_ohm_m2": 16.0}, "structure": {"cell": {"a": 2.997, "b": 3.134, "c": 8.119}, "sites": [["W", "2a", 0, 0, 0], ["Cr", "2b", 0.5, 0, 0.2907], ["B", "2a", 0, 0, 0.7146], ["B", "2b", 0.5, 0, 0.5891]], "relaxed_in": "r²SCAN", "starting_structure": "a calculated one from the Materials Project"}, "ground_state": {"method": "r²SCAN", "program": "dft", "energy_above_hull_meV_per_atom": 2, "magnetic_order": "antiferromagnetic"}, "notes_on_the_results": {"notes": ["The plasma frequency is 3.80 eV along a, 3.62 along b and 3.28 along c, with a root mean square of 3.57. On their own k-mesh, these sums have 0.52 states per eV and atom at the Fermi level.", "The resistivity times λ is 11.3 × 10⁻¹⁶ Ω m² along a, 12.1 along b and 16.0 along c, with a harmonic mean of 12.8."]}, "run_times": {"this_property": ["r²SCAN single point with band energies, 3 runs (8 atoms, 3,072 k-points, spin-polarised): from 26 s (bands at 172 k-points) to 37 s (bands at 452 k-points) on 16 vCPUs (AMD EPYC), summing to 97 s.", "BoltzTraP2, band interpolation and Boltzmann transport, 2 runs (8 atoms, 10 bands): 4 s (172 irreducible k-points) and 9 s (452 irreducible k-points) on 4 vCPUs (AMD EPYC).", "Together these used 27 vCPU-minutes."]}}